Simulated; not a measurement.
{"formula": "Na2UPo3", "space_group": "C2/m", "property": "magnetic ground state among collinear orders", "method": {"name": "r²SCAN+rVV10", "program": "dft", "known_error": "On compounds of Ce, Yb and the actinides in our tests, it told rightly whether a magnet has a net moment or is an antiferromagnet in 29 of 41, and gave moments to 30 of 43 that have no magnetic order."}, "notes": ["The moments are spins alone, and a site's is that within a sphere whose radius is about 0.4 of its atom's shortest bond.", "A label such as Po1 counts that element's sites, in the structure's order.", "The values with spin–orbit coupling rest on a further run, with no atom moved and the spins started along c. All the others leave it out. A small change in an actinide's spin doesn't show that the coupling matters little.", "Nearly all the compounds of Po from which the hull is built are copies of like elements' compounds, so a missing competing phase is likelier than usual.", "A partly filled 5f shell has several states in r²SCAN, and a calculation can end in one that is up to 0.1 eV per atom above the lowest, with another gap and another ranking of the magnetic orders. In our tests, r²SCAN's volumes for metals with moments on uranium ran from 4% too small to 7% too large.", "The moments on uranium are the spins alone, without the orbital moment, which opposes the spin and is usually as large or larger. The real moments on uranium, and their order, may be quite different, and in many such metals they vanish.", "DFT can miss strong correlation in the 5f bands of uranium, so the real states at the Fermi level may be quite different.", "The ground state's band edges weren't searched for again with spin–orbit coupling, so its gap with that may be too wide. The ground state's two gaps alone don't show whether spin–orbit coupling has inverted the bands.", "r²SCAN+rVV10 can give a metal moments that are too large, or that the real one lacks, and can choose the wrong order."], "caution": "Some of these results are doubtful; see the notes after them.", "values": {"magnetic_order": "antiferromagnetic", "kind_of_order_is_decided_in_this_method": false, "net_moment_μB_per_formula_unit": 0.0, "site_moments_μB": {"U": [2.34, -2.34], "Po1": [0.1, -0.1], "Po2": [0.1, -0.1]}, "with_spin_orbit": {"sizes_of_spin_moments_μB": {"U": 2.22}}, "without_it_on_the_same_k_points": {"sizes_of_spin_moments_μB": {"U": 2.34}}, "list_of_orders": [{"order": "the ground state's order (spins opposed in none of the U–U pairs at 4.55 Å, none at 4.58 Å and all at 8.02 Å)", "energy_meV_per_magnetic_atom": -2.6}, {"order": "parallel spins", "energy_meV_per_magnetic_atom": 0}, {"order": "spins opposed in none of the U–U pairs at 4.55 Å, all at 4.58 Å and none at 8.02 Å", "energy_meV_per_magnetic_atom": 2.1}, {"order": "spins opposed in half of the U–U pairs at 4.55 Å, none at 4.58 Å and half at 8.02 Å", "energy_meV_per_magnetic_atom": 4.3}, {"order": "spins opposed in all of the U–U pairs at 4.55 Å, none at 4.58 Å and all at 8.02 Å", "energy_meV_per_magnetic_atom": 75}]}, "structure": {"cell": {"a": 7.902, "b": 13.693, "c": 8.025, "beta": 109.21}, "sites": [["Na", "2a", 0, 0, 0], ["Na", "2d", 0, 0.5, 0.5], ["Na", "4g", 0, 0.3386, 0], ["U", "4h", 0, 0.1674, 0.5], ["Po", "4i", 0.232, 0, 0.7394], ["Po", "8j", 0.2455, 0.1741, 0.2604]], "relaxed_in": "r²SCAN+rVV10", "starting_structure": "a guess, made by putting other elements into another crystal's structure, with its cell estimated from like compounds, by learned potentials and a fit to DFT's volumes"}, "ground_state": {"method": "r²SCAN+rVV10", "program": "dft", "energy_above_hull_meV_per_atom": 0}, "notes_on_the_results": {"notes": ["By their coarse meshes of k-points, the list's energies can be several meV off.", "The magnetic order is undecided, since the lowest states are too close to rank with confidence. One of them has a net moment of 2.0 μB per formula unit, and the values are for another. Spins are parallel out to 7.90 Å, and opposed in all of the U–U pairs at 8.02 Å and in none at 9.11 Å. The spins form alternating (001) layers, 7.6 Å apart.", "This is the lowest state found from 12 collinear starts. The list's distances and energies, per U, are from rougher runs with fewer k-points, on the structure relaxed from parallel spins. With the full k-points, and relaxed only where that promised a gain, this state lies 2.6 meV per U below parallel spins. Relaxing this order promised next to no gain, so its structure is the one to which the parallel start relaxed. The list leaves out further states, from +4.3 up.", "The ground state's bands, in r²SCAN+rVV10, touch or overlap only slightly, and that functional can close a real gap."]}}